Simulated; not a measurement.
{"formula": "BeCdSn2As4", "space_group": "I-4", "property": "surface energy and band edges", "of": {"face": "(0 0 1)", "terminations": ["CdSn, with 2 As at 1.59 Å beneath it as cut", "2 As, with BeSn at 1.35 Å beneath it as cut"]}, "method": {"name": "r²SCAN+rVV10 on a slab", "program": "dft"}, "notes": ["The cut breaks 5.9 Cd–As (2.61 Å) and 5.9 Sn–As (2.60 Å) bonds per nm², for the two new faces together.", "The slab's two sides differ, so its energy and stress are their means, and any pair of numbers is in the order of the terminations.", "The slab is bare and stoichiometric. A learned potential (PET-OMat) chose its cut.", "The values leave out spin–orbit coupling.", "The remaining notes are on the crystal's structure and ground state.", "With spin–orbit coupling a gap in r²SCAN+rVV10 is usually too narrow, so it needn't be nearer the real one than the gap without."], "caution": "Some of these results are doubtful; see the notes after them.", "values": {"mean_surface_energy_J_per_m2": null, "ionisation_energy_eV": null, "electron_affinity_eV": null}, "structure": {"cell": {"a": 5.817, "c": 11.733}, "sites": [["Be", "2a", 0, 0, 0], ["Cd", "2c", 0, 0.5, 0.25], ["Sn", "2b", 0, 0, 0.5], ["Sn", "2d", 0, 0.5, 0.75], ["As", "8g", 0.2238, 0.2248, 0.8854]], "relaxed_in": "r²SCAN+rVV10", "starting_structure": "a calculated one from the Open Quantum Materials Database", "slab": {"atoms": 32, "thickness_A": 23.5, "surface_cell": {"a": 5.82, "b": 5.82, "gamma": 90.0}}}, "ground_state": {"method": "r²SCAN+rVV10", "program": "dft", "energy_above_hull_meV_per_atom": 22, "magnetic_order": "none"}, "notes_on_the_results": {"notes": ["As cut, the slab has an electric field inside, from a polar cut or from charge that passes between its sides, and it wasn't relaxed. Another termination of this face needn't have one. Such a field tilts a slab's levels, and makes its energy depend on its thickness. So its figures are unreliable, and none is given as a value.", "The remaining notes are on the crystal's structure and ground state.", "In r²SCAN+rVV10, a gap as narrow as this crystal's is often half the real one, or less."], "on_the_method": {"known_error": "None applies, since it gives no value."}}, "run_times": {"this_property": ["The learned potential PET-OMat, first guess at the structure, which DFT may not use (8 atoms): 11 s on 4 vCPUs (AMD EPYC).", "The learned potential PET-OMat, screening and relaxations of candidate slabs, 3 runs (at most 128 atoms): from 60 s (1 face) to 8.2 min (14 faces) on 16 vCPUs, summing to 11 min.", "r²SCAN+rVV10 single point, 35 runs: from 11 s (8 atoms, 168 k-points) to 8.6 min (64 atoms, 50 k-points, cell with vacuum) on 16 vCPUs (Intel Xeon), summing to 92 min.", "r²SCAN+rVV10 single point, 2 runs (8 atoms): 53 s (140 k-points) and 54 s (150 k-points) on 4 vCPUs (Intel Xeon).", "r²SCAN+rVV10 relaxation in a fixed cell, 9 runs (cell with vacuum): from 1.7 min (48 atoms, 8 k-points, 6 steps) to 6.4 min (64 atoms, 21 k-points, 6 steps) on 16 vCPUs, summing to 34 min.", "r²SCAN+rVV10 single point with band energies, 3 runs (cell with vacuum): from 3.2 min (56 atoms, 12 k-points, bands at 17 k-points) to 7.7 min (112 atoms, 6 k-points, bands at 14 k-points) on 16 vCPUs (Intel Xeon), summing to 17 min.", "r²SCAN+rVV10 single point with band energies, 2 runs (8 atoms, bands at 1 k-point): 16 s (75 k-points) and 20 s (5×5×5 k-mesh) on 4 vCPUs (Intel Xeon).", "HSE06 single point with band energies (8 atoms, 75 k-points, bands at 1 k-point): 22 s on 16 vCPUs (Intel Xeon).", "HSE06 single point, 4 runs (cell with vacuum): from 4.1 min (40 atoms, 6 k-points) to 20 min (80 atoms, 4 k-points) on 16 vCPUs (Intel Xeon), summing to 47 min.", "Together these used 54 vCPU-hours.", "These runs were for 7 cuts of its faces together."]}}